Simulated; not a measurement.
{"material": "amorphous Sn₇₉Al₂₁ oxide", "family": "amorphous oxide semiconductors", "design": {"base": "Sn", "second": "Al", "second_percent": 21, "third": null, "third_percent": 0, "fourth": null, "fourth_percent": 0}, "nominal_atomic_percent": {"Al": 7.25, "O": 65.46, "Sn": 27.29}, "method": "One cell of this glass, which learned potentials quenched from the melt and DFT then relaxed. One cell's values scatter about the glass's. Springs kept the hot anions from pairing. So fast a quench leaves more disorder than a real glass has, and the composition may really crystallise or unmix. VASP then calculated the cells in r²SCAN+rVV10 at one k-point, without spin. A cell counts as relaxed if no force is over 0.15 eV/Å. A learned potential proposes how the ions follow a strain or a field, and directions in which it slides are pinned. That can leave one cell's modulus a fifth too high. The moduli are Voigt's averages, an upper bound. Neighbours are counted within 1.32 times the cation's usual distance to its three nearest anions, and their means are over the cations. The mean bond length averages each kind of bond's median. The formation energy is from the elements' crystals and molecules, whose runs had their own cutoff and k-meshes, with no correction. The electrons' responses are plain r²SCAN's. ε∞ is from our DFT code, by perturbation theory on a 3×3×3 mesh, with the cells as VASP had relaxed them. The ions' part of κ is VASP's, with Born charges from a finite field at one k-point. The spectrum is VASP's, of independent electrons on a 3×3×3 mesh, with the empty bands raised by HSE06's shift. Tauc's line is fitted where α is 30,000 to 200,000 per cm, and no gap is given where it ends well below the cells' lowest transitions. The index is at 633 nm, from our DFT code's ε∞, with that spectrum's dispersion.", "check_against_measurements": {"summary": "Against measurements on dense films and bulk glasses of oxides and oxynitrides, this method's mean error, and its root-mean-square error in a change, were: density 1% low and 5% (45 cases); Young's modulus 18% low and 21% (29 cases); index 1% high and 3% (34 cases); dielectric constant κ 3% low and 37% (76 cases); Tauc gap 13% low and 23% (31 cases, and 1 with no value). Over amorphous materials of all sorts, they were 1% high and 2% for 50 bond lengths, and 1% high and 13% for 53 coordination numbers. No formation energy or thermal conductivity was compared. Those cases had ε∞ from VASP's finite field at one k-point, so the index and κ with our DFT code's ε∞ haven't been compared with measurements.", "properties": {"density": {"bar": "met", "least_change_taken_as_resolved": "12%"}, "Young's modulus": {"bar": "missed, with an error in a change of 21% (23% among films), against a bar of 11% and 64% for predicting no change", "least_change_taken_as_resolved": "26%"}, "refractive index": {"bar": "missed, with an error in a change of 4.1% among films, against a bar of 3.5% and 19% for predicting no change", "least_change_taken_as_resolved": "7%"}, "dielectric constant κ": {"bar": "missed, with an error in a change of 37% (45% among films), against a bar of 15% and 90% for predicting no change", "least_change_taken_as_resolved": "57%"}, "mean bond length": {"bar": "missed, with an error in a change of 2.7% among films, against a bar of 2% and 22% for predicting no change", "least_change_taken_as_resolved": "4%"}, "mean coordination number": {"bar": "missed, with an error in a change of 13% (15% among films), against a bar of 10% and 69% for predicting no change", "least_change_taken_as_resolved": "17%"}}}, "atoms_in_the_cell": {"Al": 6, "O": 63, "Sn": 27}, "density_g_per_cm3": 5.853, "youngs_modulus_gpa": 117.771, "mean_coordination": 5.606, "mean_bond_length_angstrom": 2.019, "formation_energy_ev_per_atom": -1.958, "static_dielectric_constant": 12.325, "refractive_index": 2.019, "tauc_gap_ev": 2.629, "bulk_modulus_gpa": 99.377, "shear_modulus_gpa": 45.21, "electronic_dielectric_constant": 3.903, "hse06_gap_between_levels_at_gamma_ev": 2.528, "failures": [], "structure_from_the_learned_potential": {"cubic_cell_side_angstrom": 10.787, "positions_angstrom": {"Al": [[4.104, 10.576, 5.807], [1.256, 7.152, 1.798], [9.539, 4.634, 9.858], [5.521, 9.972, 2.69], [2.325, 9.696, 3.381], [4.876, 9.025, 8.251]], "O": [[4.42, 4.592, 5.808], [6.168, 8.112, 3.269], [4.774, 4.48, 10.699], [6.412, 10.143, 8.351], [3.803, 9.489, 2.444], [8.708, 0.376, 9.1], [9.796, 6.438, 6.078], [0.11, 3.447, 9.863], [7.881, 9.482, 5.465], [9.567, 3.833, 5.156], [7.114, 1.224, 6.749], [9.744, 4.889, 0.836], [9.962, 10.303, 1.947], [4.704, 8.688, 6.519], [1.884, 0.45, 2.541], [8.386, 3.296, 9.597], [1.361, 0.517, 7.77], [4.374, 6.854, 1.239], [5.391, 3.382, 8.26], [2.53, 10.211, 5.093], [6.7, 6.623, 6.015], [8.589, 8.37, 7.934], [7.233, 10.507, 2.789], [4.093, 6.132, 7.892], [4.934, 5.022, 3.092], [8.91, 1.424, 3.686], [9.226, 7.871, 3.665], [0.791, 1.755, 4.934], [6.705, 2.609, 4.127], [5.723, 9.543, 0.785], [1.903, 8.453, 0.752], [5.262, 10.144, 4.528], [0.076, 5.994, 3.121], [1.142, 6.213, 8.141], [2.527, 2.993, 0.69], [9.36, 6.267, 9.228], [10.778, 10.227, 4.223], [0.351, 8.86, 9.216], [6.858, 5.405, 8.992], [8.32, 8.946, 10.606], [0.4, 0.307, 10.452], [1.914, 5.515, 1.302], [10.315, 2.202, 1.316], [5.909, 1.475, 9.808], [1.8, 3.592, 6.691], [3.268, 0.089, 10.751], [0.808, 3.338, 3.056], [4.468, 1.638, 5.83], [7.512, 6.573, 0.88], [1.584, 8.086, 3.346], [7.751, 5.591, 3.365], [0.398, 8.638, 6.297], [9.562, 0.736, 6.382], [6.872, 3.449, 1.323], [8.073, 1.035, 0.635], [7.295, 4.067, 6.308], [3.38, 8.822, 9.251], [5.226, 0.992, 2.151], [3.57, 2.927, 2.973], [4.079, 10.754, 7.656], [5.764, 7.936, 9.344], [1.605, 5.783, 5.206], [10.427, 7.513, 1.056]], "Sn": [[6.054, 6.414, 2.248], [5.386, 1.466, 7.791], [4.802, 3.166, 4.514], [2.528, 5.394, 7.015], [8.876, 9.834, 3.625], [0.727, 0.013, 6.012], [10.458, 7.468, 7.888], [6.993, 10.535, 10.324], [0.693, 3.849, 1.088], [1.937, 10.269, 9.302], [6.162, 8.437, 5.241], [8.28, 2.274, 5.512], [3.713, 4.603, 1.508], [9.169, 6.362, 2.104], [10.3, 9.322, 0.235], [5.72, 5.154, 7.306], [0.279, 7.319, 4.69], [6.396, 3.527, 10.136], [0.108, 1.274, 3.022], [3.872, 8.698, 0.483], [8.259, 5.489, 5.308], [3.361, 1.35, 1.522], [0.83, 3.8, 4.993], [7.196, 1.766, 2.308], [7.567, 7.261, 9.592], [9.682, 1.736, 10.225], [8.238, 10.31, 7.338]]}}, "structure_relaxed_by_dft": {"cubic_cell_side_angstrom": 10.747, "positions_angstrom": {"Al": [[4.082, 10.514, 5.798], [1.241, 7.119, 1.804], [9.521, 4.618, 9.792], [5.501, 9.93, 2.67], [2.302, 9.664, 3.359], [4.839, 8.972, 8.233]], "O": [[4.398, 4.57, 5.793], [6.132, 8.067, 3.251], [4.786, 4.475, 10.69], [6.367, 10.086, 8.332], [3.781, 9.476, 2.42], [8.701, 0.348, 9.069], [9.75, 6.427, 6.063], [0.135, 3.437, 9.792], [7.858, 9.447, 5.442], [9.545, 3.818, 5.147], [7.074, 1.228, 6.756], [9.708, 4.864, 0.815], [9.936, 10.266, 1.924], [4.676, 8.688, 6.49], [1.868, 0.447, 2.504], [8.368, 3.276, 9.532], [1.339, 0.57, 7.731], [4.326, 6.825, 1.267], [5.332, 3.378, 8.247], [2.515, 10.172, 5.068], [6.664, 6.6, 5.99], [8.538, 8.334, 7.903], [7.211, 10.461, 2.757], [4.081, 6.166, 7.842], [4.905, 4.976, 3.093], [8.879, 1.428, 3.673], [9.186, 7.827, 3.647], [0.792, 1.745, 4.902], [6.679, 2.6, 4.128], [5.694, 9.487, 0.79], [1.865, 8.454, 0.772], [5.246, 10.116, 4.503], [0.087, 5.971, 3.104], [1.117, 6.163, 8.133], [2.534, 2.985, 0.656], [9.333, 6.254, 9.2], [10.742, 10.166, 4.2], [0.366, 8.846, 9.154], [6.843, 5.386, 8.961], [8.304, 8.91, 10.581], [0.435, 0.326, 10.406], [1.904, 5.506, 1.275], [10.276, 2.201, 1.296], [5.889, 1.469, 9.786], [1.807, 3.562, 6.677], [3.28, 0.11, 10.674], [0.821, 3.343, 3.025], [4.443, 1.615, 5.829], [7.469, 6.544, 0.875], [1.599, 8.043, 3.342], [7.719, 5.552, 3.358], [0.417, 8.611, 6.288], [9.519, 0.744, 6.369], [6.89, 3.467, 1.328], [8.05, 1.047, 0.625], [7.279, 4.043, 6.323], [3.337, 8.762, 9.214], [5.228, 1.002, 2.115], [3.525, 2.893, 2.98], [4.012, 10.71, 7.67], [5.714, 7.884, 9.336], [1.611, 5.765, 5.193], [10.381, 7.476, 1.046]], "Sn": [[6.024, 6.36, 2.243], [5.332, 1.463, 7.782], [4.773, 3.141, 4.504], [2.517, 5.371, 7.009], [8.848, 9.786, 3.591], [0.715, 0.017, 5.986], [10.413, 7.442, 7.858], [6.967, 10.487, 10.307], [0.699, 3.834, 1.058], [1.953, 10.263, 9.232], [6.14, 8.408, 5.215], [8.251, 2.263, 5.506], [3.683, 4.588, 1.506], [9.13, 6.321, 2.089], [10.306, 9.286, 0.226], [5.693, 5.139, 7.291], [0.284, 7.295, 4.681], [6.394, 3.517, 10.103], [0.103, 1.275, 2.994], [3.842, 8.65, 0.47], [8.225, 5.46, 5.297], [3.358, 1.34, 1.504], [0.85, 3.78, 4.966], [7.185, 1.773, 2.303], [7.536, 7.237, 9.568], [9.659, 1.726, 10.17], [8.194, 10.27, 7.317]]}}, "run_times": ["melt and quench on the learned potential PET-MAD-S 1.6, 2 runs (101 to 104 atoms): 5,962 to 11,098 s each on 4 vCPUs (AMD EPYC).", "r²SCAN response to a field in our DFT code, 4 runs (96 to 101 atoms): 25 to 32 s each on one H100."]}